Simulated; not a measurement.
{"formula": "Fe5IrAl6", "space_group": "Cmmm", "property": "magnetic ground state among collinear orders", "method": {"name": "r²SCAN", "program": "dft", "known_error": "On metals of V to Ni other than oxides and halides in our tests, it told rightly whether a magnet has a net moment or is an antiferromagnet in 82 of 96, made strong magnets' net moments 14% too large on average, and gave moments to 13 of 22 that have no magnetic order. Its competing phases and elements may have used any of our builds. Put on one zero, their energies agreed within 0.13 meV per atom in nine of ten, but about one magnetic run in fifty ended in another state."}, "notes": ["The moments are spins alone, and a site's is that within a sphere whose radius is about 0.4 of its atom's shortest bond.", "A label such as Fe1 counts that element's sites, in the structure's order.", "The values with spin–orbit coupling rest on a further run, with no atom moved and the spins started along c. All the others leave it out.", "r²SCAN puts the magnetic metals Cr, Fe and Co too low in energy beside many of their compounds, so one that has been made can seem unstable, most of all where that element is among its competing phases.", "Plain r²SCAN's moments in the antiferromagnetic metals that we tested were about right where the measured ones are large, but 1 to 2 μB too high where those are about 2 μB or less. Plain r²SCAN also gives moments, small or large, to many metals that have no magnetic order."], "caution": "Some of these results are doubtful; see the notes after them.", "structure": {"cell": {"a": 3.935, "b": 11.798, "c": 6.581}, "sites": [["Fe", "2a", 0, 0, 0], ["Fe", "4i", 0, 0.3347, 0], ["Fe", "4j", 0, 0.3323, 0.5], ["Ir", "2d", 0, 0, 0.5], ["Al", "4l", 0, 0.5, 0.2501], ["Al", "8n", 0, 0.1686, 0.2488]], "relaxed_in": "r²SCAN", "starting_structure": "a calculated one from the Alexandria database"}, "values": {"magnetic_order": "antiferromagnetic", "kind_of_order_is_decided_in_this_method": true, "net_moment_μB_per_formula_unit": 0.0, "site_moments_μB": {"Fe1": [2.29, -2.29], "Fe2": [2.07, -2.07], "Fe3": [2.1, -2.1], "Ir": [0.17, -0.17]}, "with_spin_orbit": {"sizes_of_spin_moments_μB": {"Fe": {"from": 2.07, "to": 2.29}, "Ir": 0.16}}, "without_it_on_the_same_k_points": {"sizes_of_spin_moments_μB": {"Fe": {"from": 2.08, "to": 2.29}, "Ir": 0.16}}, "list_of_orders": [{"order": "the ground state's order (spins opposed in all of the Fe3–Fe3 pairs at 2.67 Å, all of the Fe1–Fe2 pairs at 2.78 Å, all of the Fe2–Fe2 pairs at 2.78 Å and none of the Fe2–Fe3 pairs at 3.28 Å)", "energy_meV_per_magnetic_atom": -37}, {"order": "spins opposed in all of the Fe3–Fe3 pairs at 2.67 Å, half of the Fe1–Fe2 pairs at 2.78 Å, all of the Fe2–Fe2 pairs at 2.78 Å and none of the Fe2–Fe3 pairs at 3.28 Å", "energy_meV_per_magnetic_atom": -10.9}, {"order": "spins opposed in none of the Fe3–Fe3 pairs at 2.67 Å, all of the Fe1–Fe2 pairs at 2.78 Å, none of the Fe2–Fe2 pairs at 2.78 Å and none of the Fe2–Fe3 pairs at 3.28 Å", "energy_meV_per_magnetic_atom": 0}]}, "ground_state": {"method": "r²SCAN", "program": "dft", "energy_above_hull_meV_per_atom": 48}, "notes_on_the_results": {"notes": ["By their coarse meshes of k-points, the list's energies can be several meV off.", "Spins are opposed in all of the Fe3–Fe3 pairs at 2.76 Å and in all of the Fe1–Fe2 pairs at 2.77 Å. The spins form alternating (100) layers, 2.0 Å apart.", "This is the lowest state found from 41 collinear starts. The list's distances and energies, per Fe, are from rougher runs with fewer k-points, on the structure relaxed from parallel spins. With the two compared states relaxed and with the full k-points, this state lies 56 meV per Fe below the state that parallel spins led to. Some spins of a parallel start turned over by themselves, so there is no relaxed parallel state to compare with. The list leaves out further states, from +13.6 up."]}}